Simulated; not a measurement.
{"material": "amorphous Ta₆₉Zr₃₁ oxide", "family": "optical oxide films and glasses", "design": {"base": "Ta", "second": "Zr", "second_percent": 31, "third": null, "third_percent": 0, "fourth": null, "fourth_percent": 0}, "nominal_atomic_percent": {"O": 70.1, "Ta": 20.63, "Zr": 9.27}, "method": "One cell of this glass, which learned potentials quenched from the melt and DFT then relaxed. One cell's values scatter about the glass's. Springs kept the hot anions from pairing. So fast a quench leaves more disorder than a real glass has, and the composition may really crystallise or unmix. VASP then calculated the cells in r²SCAN+rVV10 at one k-point, without spin. A cell counts as relaxed if no force is over 0.15 eV/Å. A learned potential proposes how the ions follow a strain or a field, and directions in which it slides are pinned. That can leave one cell's modulus a fifth too high. The moduli are Voigt's averages, an upper bound. Neighbours are counted within 1.32 times the cation's usual distance to its three nearest anions, and their means are over the cations. The mean bond length averages each kind of bond's median. The formation energy is from the elements' crystals and molecules, whose runs had their own cutoff and k-meshes, with no correction. The electrons' responses are plain r²SCAN's. The spectrum is of independent electrons on a finer mesh, with the empty bands raised by HSE06's shift. Tauc's line is fitted where α is 30,000 to 200,000 per cm, and no gap is given where it ends well below the cells' lowest transitions. The index is at 633 nm, from ε∞ in a finite field, with that spectrum's dispersion.", "check_against_measurements": {"summary": "Against measurements on dense films and bulk glasses of oxides and oxynitrides, this method's mean error, and its root-mean-square error in a change, were: density 1% low and 5% (45 cases); Young's modulus 18% low and 21% (29 cases); index 1% high and 3% (34 cases); dielectric constant κ 3% low and 37% (76 cases); Tauc gap 13% low and 23% (31 cases, and 1 with no value). Over amorphous materials of all sorts, they were 1% high and 2% for 50 bond lengths, and 1% high and 13% for 53 coordination numbers. No formation energy or thermal conductivity was compared.", "properties": {"density": {"bar": "met", "least_change_taken_as_resolved": "12%"}, "Young's modulus": {"bar": "missed, with an error in a change of 21% (23% among films), against a bar of 11% and 64% for predicting no change", "least_change_taken_as_resolved": "26%"}, "refractive index": {"bar": "missed, with an error in a change of 4.1% among films, against a bar of 3.5% and 19% for predicting no change", "least_change_taken_as_resolved": "7%"}, "dielectric constant κ": {"bar": "missed, with an error in a change of 37% (45% among films), against a bar of 15% and 90% for predicting no change", "least_change_taken_as_resolved": "57%"}, "Tauc gap": {"bar": "missed, with an error in a change of 23%, against a bar of 9% and 39% for predicting no change", "least_change_taken_as_resolved": "26%"}, "mean bond length": {"bar": "missed, with an error in a change of 2.7% among films, against a bar of 2% and 22% for predicting no change", "least_change_taken_as_resolved": "4%"}, "mean coordination number": {"bar": "missed, with an error in a change of 13% (15% among films), against a bar of 10% and 69% for predicting no change", "least_change_taken_as_resolved": "17%"}}}, "known_limit": "In the comparison with measurements, five of nine films with much La or Zr had a calculated κ of 1.6 to 1.8 times the measured one, though two of LaLuO₃ had a third too little. So a rise in κ that comes from adding either may not be real.", "atoms_in_the_cell": {"O": 68, "Ta": 20, "Zr": 9}, "density_g_per_cm3": 7.154, "youngs_modulus_gpa": 117.664, "mean_coordination": 6.138, "mean_bond_length_angstrom": 2.036, "formation_energy_ev_per_atom": -3.198, "bulk_modulus_gpa": 83.967, "shear_modulus_gpa": 46.454, "failures": [], "structure_from_the_learned_potential": {"cubic_cell_side_angstrom": 11.054, "positions_angstrom": {"O": [[10.564, 6.992, 10.951], [7.34, 8.973, 2.683], [1.506, 6.619, 8.625], [3.9, 5.845, 4.369], [7.744, 8.576, 0.144], [0.602, 9.192, 8.8], [7.357, 4.39, 3.876], [0.524, 3.921, 8.786], [5.82, 1.838, 8.255], [3.025, 2.385, 8.82], [7.718, 5.907, 0.348], [5.258, 10.293, 3.671], [6.471, 6.312, 2.729], [7.042, 5.898, 6.063], [8.378, 3.212, 1.707], [7.074, 3.499, 9.982], [1.224, 0.649, 10.259], [9.925, 9.638, 2.189], [6.202, 9.349, 8.065], [0.603, 3.108, 5.909], [5.014, 4.747, 8.494], [9.863, 5.948, 8.707], [2.42, 2.561, 0.89], [4.719, 1.88, 0.066], [4.252, 10.739, 6.352], [1.256, 6.512, 2.19], [6.941, 10.456, 5.736], [2.771, 4.209, 6.844], [5.927, 2.849, 2.38], [3.853, 10.844, 9.535], [9.165, 2.599, 4.421], [3.232, 4.451, 2.467], [3.42, 2.046, 5.902], [8.169, 8.275, 5.703], [2.907, 0.037, 1.266], [1.879, 5.224, 10.988], [0.452, 0.635, 4.28], [6.087, 1.636, 4.699], [5.039, 4.543, 0.368], [2.873, 10.864, 3.82], [7.106, 0.509, 11.019], [1.225, 3.056, 3.395], [5.434, 6.909, 10.534], [9.681, 5.165, 5.646], [8.03, 0.38, 8.297], [10.932, 1.472, 1.502], [7.419, 6.161, 8.743], [10.683, 4.189, 0.246], [9.398, 6.98, 2.434], [9.193, 1.978, 10.054], [2.339, 7.448, 5.789], [5.645, 7.677, 4.794], [9.644, 10.52, 6.398], [3.635, 2.109, 3.381], [1.042, 9.026, 0.784], [9.665, 10.29, 10.69], [3.318, 8.12, 2.862], [5.099, 4.043, 5.469], [0.725, 8.285, 3.785], [8.727, 8.41, 8.281], [7.914, 0.726, 2.66], [10.32, 4.583, 2.807], [3.302, 8.5, 7.985], [5.124, 9.29, 1.111], [1.374, 5.241, 4.453], [1.405, 9.767, 6.308], [0.833, 1.168, 7.492], [10.742, 7.472, 6.668]], "Ta": [[6.157, 5.236, 9.878], [6.846, 9.016, 4.497], [10.525, 3.913, 4.597], [4.43, 9.886, 8.004], [1.309, 8.022, 7.302], [2.207, 6.939, 4.021], [7.995, 9.889, 7.266], [3.064, 1.282, 10.455], [10.935, 8.051, 2.133], [4.377, 3.239, 1.446], [0.282, 0.095, 6.039], [3.867, 9.806, 2.366], [7.426, 2.303, 3.491], [0.485, 5.648, 9.817], [5.938, 5.641, 4.634], [0.388, 10.038, 10.412], [4.358, 0.775, 4.745], [7.261, 1.631, 9.584], [9.79, 2.62, 0.612], [1.514, 2.982, 7.597]], "Zr": [[2.999, 3.887, 4.62], [8.323, 5.32, 2.246], [6.253, 7.606, 1.101], [4.662, 3.2, 7.351], [8.74, 7.206, 9.99], [1.644, 1.213, 2.7], [8.844, 6.576, 6.923], [8.263, 10.273, 1.259], [1.265, 4.568, 1.762]]}}, "structure_relaxed_by_dft": {"cubic_cell_side_angstrom": 10.866, "positions_angstrom": {"O": [[10.68, 7.382, 10.793], [7.201, 9.051, 2.582], [1.541, 6.424, 8.237], [3.931, 5.466, 4.416], [7.22, 8.53, 0.124], [0.901, 8.988, 8.676], [7.007, 4.325, 3.746], [0.26, 3.868, 8.794], [5.669, 1.727, 8.192], [2.751, 2.233, 8.731], [7.557, 6.042, 0.546], [4.832, 9.658, 3.711], [6.571, 6.657, 3.167], [7.115, 5.53, 6.243], [8.107, 3.424, 1.733], [7.347, 3.472, 9.96], [1.089, 0.48, 10.389], [10.256, 9.688, 1.559], [6.236, 9.197, 7.941], [0.48, 2.506, 5.812], [4.985, 4.508, 8.642], [9.685, 6.094, 8.733], [2.306, 2.588, 0.916], [4.528, 2.179, 10.749], [4.245, 10.485, 6.276], [1.125, 6.232, 2.179], [6.756, 10.146, 5.443], [2.498, 3.911, 6.778], [5.783, 2.488, 2.176], [3.768, 10.586, 9.405], [8.925, 2.613, 4.4], [2.994, 4.5, 2.464], [3.324, 1.813, 5.755], [8.02, 8.036, 5.538], [2.976, 0.187, 1.26], [1.826, 5.059, 10.778], [0.269, 0.548, 3.956], [5.969, 1.428, 4.447], [5.246, 4.687, 0.812], [2.675, 10.655, 3.617], [6.89, 0.416, 10.727], [1.158, 2.967, 3.42], [5.132, 6.814, 10.38], [9.733, 4.927, 5.887], [7.957, 0.464, 7.947], [10.672, 2.347, 1.301], [7.25, 6.324, 8.806], [10.135, 4.738, 0.229], [9.407, 7.179, 2.514], [9.135, 1.693, 9.902], [2.414, 7.357, 5.397], [5.434, 7.365, 5.228], [9.475, 10.425, 6.014], [3.552, 2.076, 3.257], [1.738, 8.858, 0.799], [9.364, 9.608, 10.163], [3.793, 7.38, 2.498], [5.043, 3.832, 5.688], [1.52, 8.361, 3.259], [8.709, 8.357, 7.994], [8.061, 0.836, 2.382], [10.06, 4.646, 2.938], [3.386, 8.188, 7.733], [4.718, 9.226, 1.067], [1.357, 5.067, 4.567], [1.386, 9.775, 6.137], [0.541, 1.002, 7.678], [10.658, 7.41, 6.398]], "Ta": [[6.14, 5.265, 9.901], [6.543, 8.612, 4.336], [10.403, 3.802, 4.609], [4.442, 9.627, 7.891], [1.457, 7.953, 6.931], [2.421, 6.504, 3.712], [7.892, 9.738, 6.935], [2.992, 1.116, 10.401], [0.148, 7.93, 1.948], [4.258, 3.262, 1.483], [0.248, 0.328, 5.838], [3.263, 9.297, 2.238], [7.314, 2.249, 3.321], [0.538, 5.698, 9.58], [5.883, 5.47, 4.89], [0.418, 9.595, 10.321], [4.264, 0.568, 4.563], [7.21, 1.554, 9.338], [9.259, 3.07, 0.291], [1.22, 2.771, 7.671]], "Zr": [[2.921, 3.627, 4.635], [8.194, 5.492, 2.373], [5.738, 7.521, 1.233], [4.397, 3.067, 7.437], [8.606, 7.553, 9.885], [1.481, 1.198, 2.511], [8.804, 6.51, 6.867], [8.142, 10.118, 1.083], [1.022, 4.228, 1.604]]}}, "run_times": ["melt and quench on the learned potential PET-MAD-S 1.6 (with VASP's single points, to correct its pressure), 6 runs (97 atoms): 3,259 to 3,653 s each on 4 vCPUs (Intel Xeon).", "r²SCAN+rVV10 relaxation in VASP, 6 runs (97 atoms): 296 to 1,214 s each on 16 vCPUs (AMD EPYC, Intel Xeon).", "r²SCAN response to a field in VASP, 4 runs (97 atoms): 1,213 to 2,815 s each on 16 vCPUs (AMD EPYC, Intel Xeon).", "r²SCAN+rVV10 force constants in VASP, 4 runs (97 atoms): 425 to 688 s each on 16 vCPUs (AMD EPYC).", "r²SCAN+rVV10 elastic constants in VASP, 5 runs (97 atoms): 738 to 1,542 s each on 16 vCPUs (AMD EPYC, Intel Xeon).", "HSE06 levels in VASP, 4 runs (97 atoms): 247 to 418 s each on 16 vCPUs (AMD EPYC, Intel Xeon).", "r²SCAN optical spectrum in VASP, 4 runs (97 atoms): 577 to 1,033 s each on 16 vCPUs (AMD EPYC, Intel Xeon).", "r²SCAN+rVV10 elastic constants in VASP, with no result: 1,366 s on 16 vCPUs (AMD EPYC)."]}